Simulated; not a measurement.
{"formula": "AgGe2TeSe2", "space_group": "Cmc2_1", "property": "optical response and colour of a metal", "method": {"name": "r²SCAN+rVV10", "program": "dft", "known_error": "In our tests on 21 metals, its reflectance near 633 nm missed the measured one by 4 percentage points in the median, but by 19 to 28 in copper, TiN and AuAl₂, and in an earlier test by 38 in VN."}, "notes": ["The spectrum is that of independent particles, without local fields or spin–orbit coupling. The free electrons' damping isn't calculated, but taken as 0.1 eV. The transitions between bands are smeared by 0.1 eV, and their lifetimes, which would smooth peaks and dips, are left out.", "A reflectance is a flat surface's at normal incidence, and the colour is that of its mirror reflection in daylight. They and ε are means over polarisations. The film is free-standing and has that mean ε, and the sunlight is AM1.5G. The sphere is far smaller than the wavelength, and a value for a range is a mean over photon energy. The dip is the lowest clear local minimum from 390 to 750 nm, and its place is only rough.", "The lowest plasmon is taken as the first energy at which ε₁ rises through zero with an ε₂ under 2, or under 5 if that zero is sharp. The strongest peak of energy loss can lie far higher. Over 8 eV ε₁ often grazes zero, so the plasmon can be many eV wide, and another zero could have counted. Its energy hasn't been tested against measurement."], "caution": "The crystal's structure or ground state is in some doubt; see the notes after the results.", "structure": {"cell": {"a": 11.894, "b": 6.696, "c": 7.923}, "sites": [["Ag", "4a", 0, 0.2738, 0], ["Ge", "8b", 0.1672, 0.2388, 0.4829], ["Te", "4a", 0, 0.098, 0.6855], ["Se", "8b", 0.1811, 0.4394, 0.1336]], "relaxed_in": "r²SCAN+rVV10", "starting_structure": "a calculated one from the Alexandria database"}, "values": {"unscreened_plasma_energy_of_free_electrons_eV": 1.92, "least_unscreened_plasma_energy_over_polarisations_eV": 0.84, "polarisation_of_plasmon_and_onset": "along c", "lowest_plasmon_eV": 15.97, "interband_onset_eV": null, "reflectance_percent": {"450 nm": 38, "550 nm": 31, "633 nm": 24, "650 nm": 23}, "permittivity_at_633_nm": {"ε1": 8.1, "ε2": 2.0}, "dip_in_reflectance": {"wavelength_nm": 700, "reflectance_percent": 21}, "interband_ε2": {"0.5 eV": 17, "0.75 eV": 9.4, "1 eV": 8.9, "1.25 eV": 7.5, "1.5 eV": 5.2, "2 eV": 1.9, "3 eV": 11, "5 eV": 10}, "colour_CIELAB": {"L*": 62, "a*": -5, "b*": -9, "C*": 10}, "sunlight_absorbed_by_an_opaque_piece_percent": 67, "daylight_through_a_10_nm_film_percent": 58, "width_of_hyperbolic_range_eV": 0.0, "absorption_of_a_small_sphere_in_water_um2_per_um3": {"400 to 700 nm": 5.9, "700 to 1350 nm": 8.1}, "mean_interband_ε2_from_800_to_2500_nm": 9.0}, "ground_state": {"method": "r²SCAN+rVV10", "program": "dft", "energy_above_hull_meV_per_atom": 113, "magnetic_order": "none"}, "notes_on_the_results": {"notes": ["The free electrons' plasma energy is 1.92 eV (0.8 along a, 1.4 along b and 2.9 along c). The plasmon is given for light polarised along c, where the crystal conducts best. That polarisation's ε₁ first rises through zero at 0.98 eV, but with an ε₂ of 7.2 that is too damped to count as a plasmon. The lowest zero that is sharp, or has little loss, is the plasmon at 15.97 eV.", "Up to 8 eV, the mean ε₂ of the transitions between bands has a local peak of 13 at 3.5 eV. For light polarised along c, the ε₂ of the transitions between bands is already over 1 at 0.3 eV, the lowest energy that is looked at, so no onset is given. A clear window, in which it stays under 1 just above the plasmon, is looked for only where the plasmon lies under 5 eV.", "At 633 nm, depending on the polarisation, it reflects 23% along a, 25% along b and 24% along c, a contrast of 2 points.", "Between 0.5 and 5 eV, a small sphere of it in water absorbs with its most prominent peak at 1.41 eV, where its cross-section for each volume is 9.4 μm² per μm³ and ε is 3.2 + 5.3i for the polarisation that absorbs most. By 5 eV that cross-section has risen further, to 48. The sphere's plasmon needs ε₁ near −3.5 and a small ε₂.", "From 0.3 eV, the lowest energy that is looked at, to 0.98 eV, ε₁ is negative for one polarisation and positive for another, and that is the widest of several such stretches. But to count as hyperbolic it has to be larger in size than ε₂ in both, and no such range is 0.05 eV wide. Within that stretch it comes nearest at 0.62 eV, where ε is 9.2 + 10i along a, −4.2 + 19i along b and −13 + 14i along c.", "The remaining notes are on the crystal's structure and ground state.", "The crystal's relaxation moved far from the starting structure."]}, "run_times": {"this_property": ["r²SCAN+rVV10 single point with independent-particle optics (12 atoms, 240 k-points, 120-point k-mesh for the optics, 183 bands, k·p interpolation between the k-points): 50 s on 16 vCPUs (AMD EPYC)."]}}